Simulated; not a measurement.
{"formula": "Dy3Ga5O12", "space_group": "Ia-3d", "property": "band gap", "method": {"name": "HSE06, without phonons or spin–orbit coupling", "program": "our DFT code", "known_error": "In our tests on crystals other than halides to which it gave 4 to 6 eV, HSE06 missed 14 measured band gaps by 0.4 eV on average, nearly always too narrow, and 28 edges of absorption by as much, either way."}, "notes": ["Real 4f levels can lie within the gap, and absorb light below it.", "The remaining notes are on the crystal's structure and ground state.", "Dy is calculated as trivalent, with its 4f electrons held in the core, so their moment and levels are left out. Its PAW file is pslibrary's, regenerated with an added f projector that was set by agreement with VASP."], "structure": {"cell": {"a": 12.267}, "sites": [["Dy", "24c", 0.125, 0, 0.25], ["Ga", "16a", 0, 0, 0], ["Ga", "24d", 0.375, 0, 0.25], ["O", "96h", 0.0276, 0.0556, 0.6499]], "relaxed_in": "r²SCAN", "starting_structure": "a measured one from the Crystallography Open Database"}, "values": {"band_gap_eV": 5.29, "gap_type": "direct", "valence_top_at": "Γ", "conduction_bottom_at": "Γ", "least_direct_gap_eV": 5.29}, "ground_state": {"method": "r²SCAN", "program": "our DFT code", "energy_above_hull_meV_per_atom": 0, "band_gap_eV": 4.2, "magnetic_order_without_4f_moments": "none"}, "run_times": {"this_property": ["Our DFT code, HSE06 single point with band energies (80 atoms, 2×2×2 k-mesh, bands at 1 k-point): 3.1 min on 32 vCPUs (AMD EPYC)."]}}